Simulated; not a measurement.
{"formula": "Zr2NiPdCu2In2", "space_group": "P-4m2", "property": "surface energy and work function", "of": {"face": "(0 0 1)", "terminations": ["ZrIn, with NiCu at 1.56 Å beneath it as cut", "PdCu, with ZrIn at 1.66 Å beneath it as cut"]}, "method": {"name": "r²SCAN on a slab", "program": "dft", "known_error": "In our r²SCAN tests, work functions were 0.2 eV too low on average and up to 0.7 (37 faces of 16 crystals), and five elements' mean surface energies within 21% of measurement; compounds' are untested."}, "notes": ["The slab has no spin, so any moment that Ni would take up at the face is left out.", "The surface stress is rough: in our test on one face of a metal, it went from 0.8 to 1.9 N/m with the mesh and the thickness.", "The cut breaks 9.8 Cu–In (2.80 Å), 9.8 Pd–In (2.80 Å), 9.8 Zr–Cu (2.82 Å), 9.8 Zr–In (3.33 Å), 9.8 Zr–Pd (2.82 Å), 4.9 Ni–Cu (3.23 Å) and 4.9 Pd–Cu (3.23 Å) bonds per nm², for the two new faces together.", "The slab's two sides differ, so its energy and stress are their means, and any pair of numbers is in the order of the terminations.", "The slab is bare and stoichiometric. A learned potential (PET-OMat) chose its cut and starting positions, from which r²SCAN relaxed it, with its middle held. A reconstruction may have been missed, and no other thickness was tried."], "structure": {"cell": {"a": 4.518, "c": 6.45}, "sites": [["Zr", "2g", 0, 0.5, 0.2393], ["Ni", "1a", 0, 0, 0], ["Pd", "1c", 0.5, 0.5, 0.5], ["Cu", "1b", 0.5, 0.5, 0], ["Cu", "1d", 0, 0, 0.5], ["In", "2g", 0, 0.5, 0.7555]], "relaxed_in": "r²SCAN", "starting_structure": "a calculated one from the Open Quantum Materials Database", "slab": {"atoms": 16, "thickness_A": 12.9, "surface_cell": {"a": 4.52, "b": 4.52, "gamma": 90.0}}}, "values": {"mean_surface_energy_J_per_m2": 1.77, "work_function_eV": [4.09, 4.43], "mean_tensile_surface_stress_averaged_over_directions_N_per_m": 2.7, "outer_atoms_move_out_from_slab_middle_A": [{"In": 0.09, "Zr": -0.04}, {"Pd": -0.1, "Cu": -0.09}]}, "ground_state": {"method": "r²SCAN", "program": "dft", "energy_above_hull_meV_per_atom": 4, "magnetic_order": "none"}, "notes_on_the_results": {"notes": ["Another cut of this face gives 1.8 J/m², as the mean of its two sides.", "Another cut of this face gives 1.83 J/m²."]}, "run_times": {"this_property": ["The learned potential PET-OMat, first guess at the structure, which DFT may not use (8 atoms): 6 s on 4 vCPUs (Intel Xeon).", "The learned potential PET-OMat, screening and relaxations of candidate slabs, 4 runs (at most 112 atoms): from 16 s (1 face) to 3.0 min (13 faces) on 16 vCPUs, summing to 4.1 min.", "r²SCAN relaxation in a fixed cell, 6 runs (cell with vacuum): from 38 s (16 atoms, 64 k-points, 3 steps) to 90 s (24 atoms, 40 k-points, 5 steps) on 16 vCPUs (Intel Xeon), summing to 6.5 min.", "r²SCAN single point, 8 runs: from 13 s (16 atoms, 891 k-points) to 68 s (24 atoms, 108 k-points, cell with vacuum) on 16 vCPUs, summing to 6.1 min.", "r²SCAN single point, 3 runs (8 atoms): from 62 s (1,584 k-points) to 2.5 min (1,512 k-points) on 4 vCPUs (Intel Xeon), summing to 5.2 min.", "Together these used 4.8 vCPU-hours.", "These runs were for 6 cuts of its faces together."]}}